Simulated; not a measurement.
{"formula": "CrN", "space_group": "Fm-3m", "property": "magnetic ordering temperature, exchange couplings and magnons", "method": {"name": "r²SCAN linear response, with a classical Monte Carlo", "program": "The DFT code and UppASD 6.0.2"}, "notes": ["These values belong to the calculated collinear order, which may well not be the real one, and another order would have others.", "The spins are turned slightly, with all the electrons free to relax, and the energy is mapped on E = −Σ J e·e over pairs of unit vectors, so a positive J favours parallel spins.", "The model leaves out anisotropy, which can hold a collinear order against a small gain.", "The Curie–Weiss temperature is much rougher than an ordering temperature, and can have the wrong sign where couplings compete.", "A coupling's neighbours are the number of such pairs that an atom of its first site has, on average.", "With the same couplings, quantum spins S would have mean-field and Curie–Weiss temperatures (S + 1)/S times as large as these classical ones.", "The remaining notes are on the crystal's structure and ground state.", "r²SCAN can choose the wrong magnetic order, or give one to a crystal that really has none."], "caution": "Some of these results are doubtful; see the notes after them.", "structure": {"cell": {"a": 4.142}, "sites": [["Cr", "4a", 0, 0, 0], ["N", "4b", 0.5, 0.5, 0.5]], "relaxed_in": "r²SCAN", "starting_structure": "a measured one from the Crystallography Open Database"}, "values": {"neel_temperature_K": null, "mean_field_temperature_K": null, "curie_weiss_temperature_K": -935, "model_keeps_the_order": false, "magnon_bandwidth_meV": null, "mean_spins_with_what_they_induce_μB": {"Cr": 2.68}, "chief_couplings": [{"pair": "Cr–Cr", "distance_Å": 2.93, "neighbours": 6, "spins": "opposed", "J_meV": -36.3}, {"pair": "Cr–Cr", "distance_Å": 2.93, "neighbours": 6, "spins": "parallel", "J_meV": -3.6}, {"pair": "Cr–Cr", "distance_Å": 4.14, "neighbours": 4, "spins": "opposed", "J_meV": -5.4}, {"pair": "Cr–Cr", "distance_Å": 4.14, "neighbours": 2, "spins": "parallel", "J_meV": -2.8}, {"pair": "Cr–Cr", "distance_Å": 5.07, "neighbours": 24, "spins": "half opposed", "J_meV": {"from": 0.1, "to": 0.6}}, {"pair": "Cr–Cr", "distance_Å": 6.55, "neighbours": 8, "spins": "parallel", "J_meV": 1.2}, {"pair": "Cr–Cr", "distance_Å": 6.55, "neighbours": 8, "spins": "opposed", "J_meV": 0.8}, {"pair": "Cr–Cr", "distance_Å": 6.55, "neighbours": 8, "spins": "half opposed", "J_meV": 0.3}]}, "measured": ["The measured magnetic order is antiferromagnetic, in alternating double ferromagnetic sheets, with an orthorhombic distortion, by neutron diffraction (Corliss et al., Physical Review, 1960).", "The measured Néel temperature is 286 K, on heating, from the electrical resistivity, on a polycrystal (Bhobe et al., arXiv:1004.0042, 2010).", "A real order can be non-collinear, or repeat over a longer distance than any of the few arrangements that are calculated."], "ground_state": {"method": "r²SCAN", "program": "dft", "energy_above_hull_meV_per_atom": 0, "magnetic_order": "antiferromagnetic"}, "notes_on_the_results": {"notes": ["With all its spins parallel, the crystal lies 249 meV per spin above this order in r²SCAN, which is far more than in the model. So its spins don't follow the model, and none of these values can be relied on.", "In this calculation it is an insulator, with a gap of 0.35 eV. That is judged on a k-mesh, between whose points so narrow a gap may close.", "All of one atom's couplings add up to: Cr +213 meV. In such a sum each counts as positive where it favours this order. The model fades them out between 7 and 14 Å, and each sum is of the faded ones, though the chief couplings are given whole. Pairs that the crystal's symmetry relates have different couplings in this order, which no Heisenberg model on a rigid lattice would give. One cause may be that the order strains the cell, so that the pairs' lengths differ from those listed by up to 0.19 Å. The couplings are therefore averaged for all but the magnons, and then add up to: Cr +5.69 meV. In the model, parallel spins lie 124 meV per spin above this order, with the structure held.", "Cooled in UppASD, the model ends in a spiral or canted state, 30 meV per spin below this order. That gain is 91.2% of the cooled state's energy. In that state the Cr–Cr pairs at 2.93 Å that are parallel in this order have a mean cosine of −0.08, and the Cr–Cr pairs at 2.93 Å that are opposed in this order have a mean cosine of −0.49.", "In a classical Monte Carlo (UppASD) the cooled state orders at 52 K, against 251 K in mean field. Since that state isn't the collinear order that was calculated, neither of its temperatures is given as a value. Couplings from small turns may not hold so far from the calculated order, so they suggest only that turning some spins would lower it.", "The response is on a k-mesh of 432 points, with a smearing of 0.05 eV.", "For Cr, Mn, Fe and Ni, r²SCAN's couplings are usually too strong (judging by Alaei et al., arXiv:2504.15764). Classical spins order too low, which partly hides that in the temperature.", "The remaining notes are on the crystal's structure and ground state.", "In its magnetic order, a distortion strains the crystal by up to 1.7% and shifts atoms by up to 0.08 Å, which is averaged out in the structure that is given.", "Calculated moments can open a gap as narrow as this crystal's in one that is really a metal, as r²SCAN's do in TaSe₂, though a real gap may also be wider."]}, "run_times": {"this_property": ["r²SCAN single point (8 atoms, 210 k-points, spin-polarised, light settings): 10 s on 4 vCPUs (Intel Xeon).", "r²SCAN single point with exchange couplings (8 atoms, 432 k-points, spin-polarised): 28 min on 4 vCPUs (Intel Xeon).", "UppASD, classical Heisenberg Monte Carlo temperature scan with the model's ground state and spin waves (4 spins and 1,268 couplings per cell, supercells of some thousands of spins): 5.8 min on 2 vCPUs (AMD EPYC).", "Together these used 2.0 vCPU-hours."]}}